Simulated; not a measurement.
{"formula": "Na3OsH7", "space_group": "P4_2/mnm", "property": "Bader charges", "method": {"name": "r²SCAN, with Bader's analysis of the density", "program": "our DFT code", "known_error": "In our tests on over 100 crystals, our DFT code's and VASP's mean charges of an element differed by 0.01 e in the median, and by about 0.3 e at most, in perchlorates, where our DFT code's match a calculation with all the electrons."}, "notes": ["Sites are numbered by element in the order of the structure's list, and are given only where an element's atoms differ by 0.05 e or more.", "A Bader charge is not an oxidation state: in a salt it's usually smaller, and in an alloy it also counts how the atoms share the space.", "Our own script averages the atoms' charges, and gives any maximum of the density on a bond between two like atoms of a non-metal or metalloid to those atoms.", "The values leave out spin–orbit coupling.", "The remaining notes are on the crystal's structure and ground state.", "The gap in r²SCAN is typically 20 to 30% too narrow, by our tests.", "With spin–orbit coupling a gap in r²SCAN is usually too narrow, so it needn't be nearer the real one than the gap without."], "values": {"mean_charges_e": {"Na": 0.85, "Os": 0.38, "H": -0.42}, "charges_of_unlike_sites_e": {"H1": -0.38, "H2": -0.5, "H3": -0.38, "H4": -0.4}, "mean_basin_volumes_Å3": {"Na": 9.6, "Os": 19.3, "H": 10.1}}, "structure": {"cell": {"a": 9.504, "c": 5.251}, "sites": [["Na", "4f", 0.117, 0.117, 0], ["Na", "8i", 0.2003, 0.4669, 0], ["Os", "4g", 0.2014, 0.7986, 0], ["H", "4g", 0.3256, 0.6744, 0], ["H", "8i", 0.0684, 0.675, 0], ["H", "8j", 0.2586, 0.2586, 0.2029], ["H", "8j", 0.3972, 0.3972, 0.3033]], "relaxed_in": "r²SCAN", "starting_structure": "a calculated one from the Materials Project"}, "ground_state": {"method": "r²SCAN", "program": "our DFT code", "energy_above_hull_meV_per_atom": 0, "magnetic_order": "none"}, "run_times": {"this_property": ["Our DFT code, r²SCAN single point with Bader charges (44 atoms, 80 k-points): 19 s on 16 vCPUs (AMD EPYC)."]}}